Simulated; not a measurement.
{"formula": "Cd4Te3Se", "space_group": "R3m", "property": "point defect", "of": {"defect": "interstitial Te"}, "method": {"name": "r²SCAN+rVV10 supercell at one k-point, searched from several starting structures in PBEsol, corrected for its size, and set against HSE06's band edges", "program": "VASP 6.6.1, with our DFT code for the band edges and the permittivity, and pydefect 0.10.1 for the correction", "known_error": "This sort of defect wasn't checked systematically, but donors' levels deeper than 0.1 eV were 0.4 eV from measured ones on average, and anion vacancies' 0.6 eV; formation energies were 0.5 eV off for Schottky and Frenkel pairs, nearly all in halides, and a like calculation of neutral oxygen vacancies was 0.8 eV off."}, "notes": ["Charges from +2 to −2 were calculated, in a supercell of 56 atoms whose images lie 12.0 Å apart. There, at one mean-value k-point, away from Γ, VASP relaxed 22 defect structures with PBEsol, and then, with r²SCAN+rVV10, the best at each charge that the defect held. A relaxation stops, often at its first step in the second functional, once it is predicted to gain under 4 meV more in the first or 8 meV in the second, and that gain is counted. One that runs out of steps may have up to 50 meV left. The size correction (after Kumagai and Oba) uses a static permittivity of 10.5 to 10.6 by axis.", "The remaining notes are on the crystal's structure and ground state.", "Without spin–orbit coupling, a narrow gap in r²SCAN+rVV10 of a compound of Sb, Te, Hg or Tl can be too wide as well as too narrow.", "With spin–orbit coupling a gap in r²SCAN+rVV10 is usually too narrow, so it needn't be nearer the real one than the gap without."], "caution": "Some of these results are doubtful; see the notes after them.", "values": {"host_band_gap_eV": 1.19, "stable_charges": null, "transition_levels": [{"charges": "+2/0", "above_valence_band_eV": null, "below_conduction_band_eV": null}], "formation_energy_with_fermi_level_at_valence_band_top_eV": {"+2": 1.37, "0": 1.45, "-1": 3.38}, "formation_energy_with_fermi_level_in_mid_gap_eV": 1.45, "growth_for_these_energies": {"favours_the_defect": "most", "chemical_potentials_from_elements_at_0_K_eV": {"Te": 0.0}, "in_equilibrium_with": ["the phases into which the crystal would decompose, in its place", "elemental Te"]}, "opposite_growth": {"chemical_potentials_from_elements_at_0_K_eV": {"Te": -1.03}, "in_equilibrium_with": ["the phases into which the crystal would decompose, in its place", "elemental Cd", "solid CdSe from the Materials Project"], "adds_to_formation_energy_eV": 1.03}}, "structure": {"cell": {"a": 4.536, "c": 44.43}, "sites": [["Cd", "3a", 0, 0, 0], ["Cd", "3a", 0, 0, 0.2473], ["Cd", "3a", 0, 0, 0.4948], ["Cd", "3a", 0, 0, 0.7424], ["Te", "3a", 0, 0, 0.184], ["Te", "3a", 0, 0, 0.4315], ["Te", "3a", 0, 0, 0.9364], ["Se", "3a", 0, 0, 0.6829]], "relaxed_in": "r²SCAN+rVV10", "starting_structure": "a calculated one from the Alexandria database"}, "ground_state": {"method": "r²SCAN+rVV10", "program": "our DFT code", "energy_above_hull_meV_per_atom": 14, "magnetic_order": "none"}, "notes_on_the_results": {"notes": ["Aligned by the mean electrostatic potential, HSE06's valence-band top lies 0.22 eV below r²SCAN+rVV10's, and its conduction-band bottom 0.21 eV above r²SCAN+rVV10's, whose gap is 0.76 eV with the supercell's settings. These values leave out spin–orbit coupling, which narrows the ground state's gap by 0.26 eV. Unless it is said below, a deep level stays put while those edges move, so its depth changes by that edge's shift.", "At a charge of 0, it has 1 Se at 2.55 Å and 3 Cd at 2.79 to 3.08 Å, and one Se atom has moved 1.5 Å away from it. At a charge of +2, it has 1 Se at 2.68 Å and 4 Cd at 2.89 to 3.24 Å, and one Se atom has moved 2.4 Å away from it.", "These energies put the crystal 14 meV per atom above its competing phases of other formulas, which is within the functional's error, so it is taken as level with them, which narrows the chemical potentials' range or fixes them.", "At a charge of +2 the defect can capture an electron from the conduction-band bottom, which frees 1.03 eV. Its luminescence isn't settled, since its level (+2/+1) turns on whether one of its orbitals moves with a band edge, which is in doubt, so these numbers are only for information. The atoms then move, and give 1.07 eV to phonons, which is more than that, so it gives off no light. Of that relaxation, 0.05 eV is the correction for the cell's size, mostly for the ions' polarisation beyond it. The motion and its forces are only those within the cell. By the forces that set off that motion, the phonons' mean energy is 11 meV, and so the Huang–Rhys factor is 100. The two states' parabolas cross 0.00 eV up, which is the classical barrier to capture without light. Any error in HSE06's gap passes into these energies. This capture is at the level (+2/+1), 0.16 eV above the valence-band top and 1.03 eV below the conduction-band bottom. That isn't among the levels above, since the state at a charge of +1 seems to miss being stable by 0.12 eV (which isn't settled) where it comes nearest. In that state, with one unpaired electron and 70% of the atoms' spin on one Se and two Te, it has 1 Se at 2.55 Å and 3 Cd at 2.83 to 3.03 Å, and one Se atom has moved 1.8 Å away from it.", "This method gives each carrier all of its band edge's move from r²SCAN to HSE06, or none of it, though a carrier may really take a part. Carriers in a wide orbital are given all of it, which raises the calculated state by 0.2 eV at a charge of +1, and may be too much. So the energy at a charge of +1 turns on that, and isn't settled. That leaves the list of stable charges and the level (+2/0) unsettled.", "These numbers aren't settled, and are only for information. The charges that came out stable are +2 and 0. With the Fermi level at the valence-band top, the formation energy came out at 1.53 eV at a charge of +1. Counted from the valence-band top, the runs put the level (+2/0) at 0.04 eV.", "With the Fermi level at the valence-band top, the formation energy is 4.85 eV at a charge of −2. By these runs that charge is never stable, and in a larger cell the defect may not keep it.", "Each charge's spin was chosen in PBEsol, at a k-point that splits degenerate levels, so a higher one may be the true one. Only its likeliest places were calculated, so a lower one may have been missed. At a charge of +2 it has pushed one Se so far that it may have taken that atom's site, and left that atom as the interstitial. The two may then cost less apart. Only the nearest neighbours are listed, so longer bonds may be left out.", "The remaining notes are on the crystal's structure and ground state.", "Another structure of this formula, one from the Materials Project in space group Pmm2, lies 6 meV per atom below the crystal."]}, "run_times": {"this_property": ["Our DFT code, r²SCAN single point, 2 runs (8 atoms): 11 s (49 k-points) and 16 s (128 k-points) on 4 vCPUs (AMD EPYC).", "Our DFT code, r²SCAN single point with band energies, 3 runs (8 atoms, 100 k-points): from 12 s (bands at 3 k-points) to 24 s (bands at 59 k-points) on 4 vCPUs, summing to 59 s.", "Our DFT code, HSE06 single point (8 atoms, 100 k-points): 95 s on 16 vCPUs (AMD EPYC).", "Our DFT code, r²SCAN DFPT Γ-point phonons, permittivity and Born charges with their ground state (8 atoms, 100 k-points, 675-point k-mesh for the density and further k-points of its own for the field's response): 1.9 min on 16 vCPUs (AMD EPYC).", "pydefect, finite-size charge corrections, 20 runs: 2 to 3 s each on 4 vCPUs (AMD EPYC), summing to 52 s.", "Its runs, timed or not, include those on the perfect crystal, and any on an element, but not those behind its hull of competing phases."]}}